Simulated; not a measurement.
{"formula": "TlAgHfSe3", "space_group": "P2_1/m", "property": "orbital make-up of the electronic states", "method": {"name": "r²SCAN+rVV10, with Löwdin's projections of the states", "program": "our DFT code", "known_error": "In our tests on 61 crystals, our DFT code and VASP agreed within 0.05 eV on a centre and 1 point on a share nine times in ten, but another choice of orbitals often changes a share by 10 to 60% of itself, and typically moves a centre by 0.1 eV, or by 0.3 for an early metal's d and 0.7 for a metal's p."}, "notes": ["Our DFT code projects the states on free atoms' orbitals, made orthogonal by Löwdin's method, and our own script averages over energy, so counts and shares are approximate.", "A shell's centre is the mean energy of the middle 80% of its filled states, over all its element's atoms, and its marks are the means around their 10% and 90% points. Its count includes its share of the bonds, so a formally empty shell has one too.", "Energies are from the valence-band top, and states are counted down to −12 eV, or −17 for Tl 6s, Tl 6p, Hf 5d and Se 4p. A shell may have gaps between its marks, so its centre is a mean and needn't be a level. Weight in a distant band can pull a mark far out, and the centre too.", "The shares of the highest filled and the lowest empty state are means over any states that are degenerate with them. Those within 0.3 eV can differ, since a flatter band nearby can outweigh that state.", "The rest of the states lies in shells that aren't named, such as most elements' outer s, or in no orbital, as between the atoms. Most metals' empty p shells aren't projected on, so their neighbours' counts and shares take in part of that weight.", "These states are calculated without spin–orbit coupling, which would split Hf 5d, Se 4p and Tl 6p.", "The remaining notes are on the crystal's structure and ground state.", "r²SCAN+rVV10 puts Cu's and Ag's filled d levels too high, so such a compound's gap is typically 0.6 to 1.1 eV too narrow, and can close."], "values": {"filled_shells": {"Tl 6s": {"electrons_per_atom": 1.9, "centre_eV": -4.77, "lower_mark_eV": -6.4, "upper_mark_eV": -1.6}, "Tl 6p": {"electrons_per_atom": 1.0, "centre_eV": null, "lower_mark_eV": null, "upper_mark_eV": -1.4}, "Ag 4d": {"electrons_per_atom": 9.8, "centre_eV": -4.31, "lower_mark_eV": -5.3, "upper_mark_eV": -2.4}, "Hf 5d": {"electrons_per_atom": 2.7, "centre_eV": null, "lower_mark_eV": null, "upper_mark_eV": -1.4}, "Se 4p": {"electrons_per_atom": 4.6, "centre_eV": -2.74, "lower_mark_eV": -5.1, "upper_mark_eV": -0.9}}, "shares_within_0.3_eV_of_the_valence_band_top_percent": {"Se 4p": 75, "Ag 4d": 10, "Hf 5d": 7, "Tl 6s": 4, "Tl 6p": 1, "the rest": 2}, "shares_within_0.3_eV_of_the_conduction_band_bottom_percent": {"Hf 5d": 74, "Se 4p": 13, "Tl 6p": 3, "Ag 4d": 1, "the rest": 10}, "shares_of_the_highest_filled_state_percent": {"Se 4p": 78, "Ag 4d": 13, "Hf 5d": 7, "Tl 6p": 1, "the rest": 1}, "shares_of_the_lowest_empty_state_percent": {"Hf 5d": 69, "Se 4p": 16, "Tl 6p": 3, "Ag 4d": 1, "the rest": 10}}, "structure": {"cell": {"a": 8.046, "b": 3.897, "c": 10.108, "beta": 108.95}, "sites": [["Tl", "2e", 0.2354, 0.25, 0.1969], ["Ag", "2e", 0.4385, 0.25, 0.8936], ["Hf", "2e", 0.8082, 0.25, 0.3421], ["Se", "2e", 0.4077, 0.25, 0.6301], ["Se", "2e", 0.7793, 0.25, 0.075], ["Se", "2e", 0.9455, 0.25, 0.6273]], "relaxed_in": "r²SCAN+rVV10", "starting_structure": "a calculated one from the Open Quantum Materials Database"}, "ground_state": {"method": "r²SCAN+rVV10", "program": "our DFT code", "energy_above_hull_meV_per_atom": 0, "magnetic_order": "none"}, "notes_on_the_results": {"notes": ["Part of Tl 6p lies far down, among the s bands, which pull its lower mark down to −13.1 eV, and can pull its centre too, which comes out at −4.91 eV, so neither is given as a value.", "Part of Hf 5d lies far down, among the s bands, which pull its lower mark down to −10.6 eV, and can pull its centre too, which comes out at −3.57 eV, so neither is given as a value."]}, "run_times": {"this_property": ["Our DFT code, r²SCAN+rVV10 single point with density of states (12 atoms, 84 k-points, 672-point k-mesh for the density of states): 25 s on 16 vCPUs (AMD EPYC)."]}}